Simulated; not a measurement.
{"formula": "FeCrIrO6", "space_group": "P-31c", "property": "orbital make-up of the electronic states", "method": {"name": "r²SCAN+U (U = 2.5 eV on Fe and 1 eV on Cr), with Löwdin's projections of the states", "program": "our DFT code", "known_error": "In our tests on eleven compounds of Cr to Ni, VASP's U, which acts on other orbitals than our DFT code's, gave the d states 1 to 9 points more of the valence edge, in one made the lowest empty state another band's, and moved the d states' centre up by up to 0.4 eV and the anion's p down by up to 0.6 in the five where those were compared, while another choice of orbitals often changes a share by 10 to 60% of itself."}, "notes": ["Our DFT code projects the states on free atoms' orbitals, made orthogonal by Löwdin's method, and our own script averages over energy, so counts and shares are approximate.", "A shell's centre is the mean energy of the middle 80% of its filled states, over all its element's atoms, and its marks are the means around their 10% and 90% points. Its count includes its share of the bonds, so a formally empty shell has one too.", "What a shell has below the lowest energy that is counted, as in the 2s bands of N, O and F, is left out, so its count can be short.", "Energies are from the Fermi level, and states are counted down to −12 eV. A shell may have gaps between its marks, so its centre is a mean and needn't be a level. Weight in a distant band can pull a mark far out, and the centre too.", "The U lowers the filled states of the shell that it acts on and raises the empty ones, so these figures depend on its size.", "Densities of states are of both spins, and are converged to about 5%, except beside narrow peaks and in dips. Those at the Fermi level are averaged over about 0.1 eV, so beside a steep edge they take in its tail.", "The rest of the states lies in shells that aren't named, such as most elements' outer s, or in no orbital, as between the atoms. Most metals' empty p shells aren't projected on, so their neighbours' counts and shares take in part of that weight.", "These states are calculated without spin–orbit coupling, which would split Ir 5d.", "The remaining notes are on the crystal's structure and ground state.", "The magnetic orders were compared without spin–orbit coupling, which is strong on Ir, and can change which is lowest.", "r²SCAN+U can choose the wrong magnetic order, or give one to a crystal that really has none."], "caution": "The crystal's structure or ground state is in some doubt; see the notes after the results.", "structure": {"cell": {"a": 4.92, "c": 8.798}, "sites": [["Fe", "2b", 0, 0, 0], ["Cr", "2c", "1/3", "2/3", 0.25], ["Ir", "2d", "2/3", "1/3", 0.25], ["O", "12i", 0.0012, 0.3429, 0.6285]], "relaxed_in": "r²SCAN+U (U = 2.5 eV on Fe and 1 eV on Cr)", "starting_structure": "a calculated one from the Alexandria database"}, "values": {"filled_shells": {"Fe 3d": {"electrons_per_atom": 5.6, "centre_eV": -6.69, "lower_mark_eV": -8.1, "upper_mark_eV": -2.8}, "Cr 3d": {"electrons_per_atom": 4.0, "centre_eV": -2.79, "lower_mark_eV": -6.1, "upper_mark_eV": -0.3}, "Ir 5d": {"electrons_per_atom": 6.2, "centre_eV": -5.02, "lower_mark_eV": -7.5, "upper_mark_eV": -0.8}, "O 2p": {"electrons_per_atom": 4.9, "centre_eV": -3.9, "lower_mark_eV": -7.1, "upper_mark_eV": -1.2}}, "states_at_the_fermi_level_per_eV_per_atom": 0.11, "mean_states_per_eV_per_atom_in_ranges_from_the_fermi_level": {"−1.5 to 0 eV": 0.52, "−0.3 to 0 eV": 0.37, "0 to 0.3 eV": 0.11, "0 to 1.5 eV": 0.23}, "shares_at_the_fermi_level_percent": {"O 2p": 52, "Cr 3d": 29, "Ir 5d": 14, "Fe 3d": 1, "the rest": 3}, "states_at_the_fermi_level_per_eV_per_atom_of_its_element": {"Fe 3d": 0.013, "Cr 3d": 0.28, "Ir 5d": 0.13, "O 2p": 0.082}}, "ground_state": {"method": "r²SCAN+U", "program": "our DFT code", "energy_above_hull_meV_per_atom": 90, "magnetic_order": "ferrimagnetic"}, "notes_on_the_results": {"notes": ["Within 1.5 eV of the Fermi level the density of states, per eV and atom and averaged over about 0.1 eV, is highest (0.88) at −0.40 eV. It stays above half of that from −0.58 to −0.18 eV. Unaveraged, it is under 0.002, as in a gap or a very light band, from about +1.14 to +1.39 eV.", "The remaining notes are on the crystal's structure and ground state.", "The Cr ions lie on a symmetry axis and, by a rough count from the net moment, may have their d level partly filled, and no run started from a Jahn–Teller distortion that alternates from ion to ion. So r²SCAN+U could have missed a gap that needs such a distortion, or an order of the orbitals or charges.", "The electrons with a U may settle in several states, and this is the lowest that a search found in this cell.", "The crystal comes out as a metal with its U, which suits insulators: a U favours moments, and an order of charges or orbitals that would open a gap can be missed.", "Spin–orbit coupling takes the ground state's density of states at the Fermi level from 0.11 to 0.16 per eV per atom."]}, "run_times": {"this_property": ["Our DFT code, r²SCAN+U single point with density of states (18 atoms, 256 k-points, 2,048-point k-mesh for the density of states, spin-polarised): 56 s on 16 vCPUs (AMD EPYC)."]}}